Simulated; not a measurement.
{"what": "Modifying a surface, as before an etch: OH replaced by F, on α-quartz SiO₂(0001) with 9.7 geminal silanols per nm²", "coverage": "5 exchanges in the cell, which is 3.5 per nm², or 5/7 for each (1×1) cell of the unreconstructed face", "series": "The coverage changes, through 1, 5, 9 and 14 in the cell.", "method": "Plane-wave PAW DFT in our DFT code, with a smooth cutoff centred on 570 eV, a Γ-centred 2×2 mesh, a dipole correction, and Gaussian smearing of 0.02 eV, extrapolated to zero. Slabs and gases were relaxed in r²SCAN+rVV10. RPBE, rev-vdW-DF2 and HSE06 are single points on the r²SCAN+rVV10 structures and lattice, and of those only rev-vdW-DF2 has dispersion. The cell keeps the untreated lattice, so a modified layer can be strained. Energies have no zero-point, thermal or spin–orbit terms, and none is a barrier. Each slab's energy had a search for lower electronic states, spin-polarised ones included (a lighter one in HSE06). Each gas is the lowest of a few shapes, in each functional's own lowest spin, which needn't be the measured ground state.", "starting_surface": "H₂₈O₈₄Si₃₅, over 143.6 Å². The slab was cut from the bulk crystal, with five planes of Si. Its lowest layers are held at the bulk's places, and their cut bonds are capped with OH. Its top was annealed with the learned potential PET-MAD-S 1.6, and r²SCAN+rVV10 then chose among several forms.", "search": "Basin hopping with short anneals, on the learned potentials PET-MAD-XS and PET-MAD-S (1.6), which have no spin, tried 4,311 structures, with the added atoms on the surface, in its bonds and beneath it. The lowest structures with other added elements were also tried here, first on a learned potential. The surface's own atoms could move, but none was added or lost beyond the exchange, which fixes only the net composition. A structure didn't count if a molecule had come off (but for a hydride that hydrogen bonds hold), if two like added atoms had bonded, if one lay among the held atoms, or if it stood over 6 Å above the starting top. DFT calculated 16 of them and relaxed 13, with PET-MAD-S choosing the optimiser's steps. The lowest in this cell needn't be the real surface's form, nor one that it can reach.", "known_errors": "This surface's values haven't been checked against measurements. On elemental metals, r²SCAN+rVV10 overbound 14 measured adatoms by a mean 12% of their bonds (0.41 eV), and RPBE erred by 5%. Against nine measured enthalpies of reactions among main-group gases, the bare electronic energies were off by a mean 2% (0.16 eV) in r²SCAN+rVV10, 8% in RPBE, 5% in rev-vdW-DF2 and 2% in HSE06. Against four of tungsten's fluorides, which also lack spin–orbit coupling, r²SCAN+rVV10 overbound by a mean 7% (0.9 eV). Removal energies haven't been checked against measurements, and aren't etch rates. They can jump by several eV between coverages, with how well the hole heals. Of about 1,600 whose remaining atoms another calculation also reached, a fifth were over 10% lower with the rest in its lowest known form. RPBE's removal energies can be far below the others'. In one test each on Si, TiN and HfO₂, relaxing the slabs in RPBE at its own volume raised them by 1, 5 and 19% (up to 0.65 eV), which closed under a fifth of that difference. A second search, twice as hard and from another seed, ended over 0.05 eV a cell above or below the first in 3 of 78 plain overlayers, and in 33 of 76 rebuilt layers. Those 33 differed by a median 3% of the mean reaction energy (0.04 eV), and four by over 10%. On the same structures and one k-point, VASP differed from our DFT code by a mean 0.7% in both 173 reaction energies (0.01 eV) and 100 removal energies (0.03 eV).", "lowest_structure_in_r²SCAN+rVV10": "The added atoms lie on the surface, and break none of its back bonds.", "reaction_energies_eV (negative is downhill)": [{"reaction": "OH(surface) + HF(g) → F(surface) + H₂O(g)", "mean_from_the_starting_surface": {"r²SCAN+rVV10": -0.19, "RPBE": -0.28, "rev-vdW-DF2": -0.15, "HSE06": -0.21}, "methods_on_its_sign": "they agree", "mean_from_1_to_5_in_the_cell": {"r²SCAN+rVV10": -0.21, "RPBE": -0.3, "rev-vdW-DF2": -0.17, "HSE06": -0.23}}, {"reaction": "OH(surface) + 1/2 F₂(g) → F(surface) + 1/2 O₂(g) + 1/2 H₂(g)", "mean_from_the_starting_surface": {"r²SCAN+rVV10": -0.52, "RPBE": -0.62, "rev-vdW-DF2": -0.44, "HSE06": -0.5}, "methods_on_its_sign": "they agree"}], "taking_off_an_atom": {"about": "The energy to take one atom of the surface into the gas, alone or with ligands from within 5 Å. PET-MAD-S ranked up to 12 unlike atoms that have enough within that reach, mostly with only their own and the nearest others, and DFT relaxed what the easiest of those left behind. That had no further search, so each value is an upper bound on its reaction's energy in this cell. A lone atom was taken from a modified site. Bonds and moves are net changes, since a like atom can drop into the hole. Only these products were tried.", "from_this_surface": [{"leaves_as": "SiF₄(g)", "its_unpaired_electrons_in_r²SCAN+rVV10": 0, "energy_eV": {"r²SCAN+rVV10": 8.19, "RPBE": 6.81, "rev-vdW-DF2": 7.58, "HSE06": 7.84}, "methods_on_the_sign": "they agree", "bonds_cut": {"Si–O": 3, "Si–F": 3}, "net_bonds_gained_by_the_rest": {"Si–O": 3}, "its_ligands": "It had 1 of its 4 ligands, and took 3 from other atoms.", "atoms_tried": 2, "largest_move_of_the_rest_Å": 2.54}]}, "the_modified_layer": {"about": "All in r²SCAN+rVV10, as means over each group. For the surface's own atoms, two numbers are the values before and after the modification. Bonds are judged by distance. A back bond joins two of the starting surface's atoms, other than H and terminal groups, and counts as broken once it's 25% longer or another atom has gone into it. ICOHP (more negative for a stronger covalent bond, and not a bond energy) and the bond order ICOBI come from our DFT code's own, still provisional projection, and compare only between bonds of the same elements. Bader's charges are left out where their basins are in doubt. Löwdin's depend on the projection, and show only trends.", "added_atoms": [{"atoms": "5 F, bonded to 1 Si", "height_over_those_Å": 0.94, "Bader_charge_e": -0.86, "Löwdin_charge_e": -0.47, "F–Si": {"length_Å": 1.577, "ICOHP_eV": -9.03, "ICOBI": 0.67}}], "lowest_and_highest_added_atom_over_the_starting_top_Å": [-0.43, 0.2], "mean_distance_to_the_nearest_like_added_atom_Å": {"F": 3.03}, "the_surface's_atoms": [{"atoms": "5 Si, bonded to 1 F of the added atoms", "rise_Å": -0.01, "Bader_charge_e": [3.35, 3.36], "change_of_Löwdin_charge_e": 0.08, "back_bonds_an_atom": {"before": 2.0, "kept": 2.0}, "kept_back_bonds": {"to": "O", "length_Å": [1.62, 1.611], "ICOHP_eV": [-8.92, -9.07], "ICOBI": [0.742, 0.759]}}], "broken_back_bonds_in_the_cell": 0}, "levels_eV": {"about": "The edges are the highest filled and lowest empty levels on the mesh, from the vacuum over the top face. The whole slab's are often states of its untreated back. They are a thin slab's, which may be surface states, and aren't the bulk's ionisation energy or electron affinity.", "edges": {"r²SCAN+rVV10": {"before": {"whole_slab": [-8.36, -1.91]}, "after": {"whole_slab": [-8.38, -2.06]}}, "HSE06": {"before": {"whole_slab": [-9.29, -1.64]}, "after": {"whole_slab": [-9.31, -1.81]}}}, "rise_of_the_vacuum_level_over_the_held_atoms'_potential": {"r²SCAN+rVV10": 0.19, "RPBE": 0.19, "rev-vdW-DF2": 0.18, "HSE06": 0.2}}, "other_structures": {"others_that_r²SCAN+rVV10_relaxed_to_within_0.01_to_0.2_eV_a_cell": 5, "some_with_other_sites_or_bonds (which needn't be the next lowest)": [{"r²SCAN+rVV10_energy_above_this_one_eV_a_cell": 0.54, "added_atoms": "5 F bonded to 1 Si. Broken bonds of the surface's own: 1."}]}, "structure": {"about": "Relaxed in r²SCAN+rVV10, in Cartesian Å, and without its 78 deepest atoms.", "cell": [[12.878, 0.0, 0.0], [-6.439, 11.153, 0.0], [0.0, 0.0, 29.0]], "added": ["F -4.62 11.03 11.49", "F 5.42 3.05 11.44", "F 9.17 6.39 11.37", "F 5.66 5.87 10.88", "F 2.01 2.70 10.87"], "others": ["H -0.28 4.70 11.38", "H 3.32 7.84 11.34", "O 4.27 8.06 11.33", "O 0.66 4.93 11.31", "O -0.22 9.66 11.30", "H 8.93 1.55 11.30", "H -1.17 9.47 11.29", "O 9.88 1.76 11.28", "H -3.53 8.28 11.26", "H 1.00 6.68 11.18", "H 4.50 9.85 11.16", "H 10.25 3.40 11.14", "H 6.60 0.23 11.13", "O -2.23 4.28 10.94", "O 1.43 7.53 10.94", "O 4.96 10.66 10.89", "O -3.07 9.03 10.87", "O 7.02 1.07 10.86", "Si -3.87 10.33 10.31", "Si 6.23 2.36 10.29", "Si -2.93 5.54 10.26", "Si 5.14 7.22 10.25", "Si 0.68 8.79 10.25", "Si 10.76 0.82 10.25", "Si 1.50 4.05 10.23", "O 6.45 8.04 9.79", "O 7.41 3.32 9.77", "O 1.92 9.70 9.76", "O -0.87 1.71 9.75", "O 3.75 0.11 9.75", "O 2.79 4.87 9.75", "O -1.73 6.46 9.72", "O -4.94 10.05 9.12", "O 8.89 5.30 9.06", "O 5.21 2.12 9.06", "O -0.26 8.45 8.98", "O 4.23 6.91 8.96", "O 9.80 0.56 8.96", "O 0.56 3.74 8.96", "Si 6.91 8.96 8.54", "Si 7.84 4.21 8.50", "Si 4.17 1.02 8.49", "Si -0.46 2.59 8.47", "Si 2.33 10.59 8.46", "Si 3.21 5.77 8.46", "Si -1.34 7.38 8.45", "O 5.63 9.65 7.85", "O 2.85 1.71 7.85", "O 6.53 4.91 7.85", "O -2.65 8.08 7.84", "O 1.90 6.45 7.83", "O -1.76 3.28 7.83", "O 7.45 0.10 7.82", "O 7.65 8.08 7.40", "O 8.54 3.32 7.35", "O 4.87 0.13 7.34", "O 3.04 9.66 7.34", "O 3.95 4.87 7.33", "O 0.27 1.70 7.33"]}, "run_times": ["r²SCAN+rVV10 relaxation of the starting surface in our DFT code, with other functionals' single points (147 atoms): 411 s on 16 vCPUs (AMD EPYC).", "r²SCAN+rVV10 relaxations of a gas in our DFT code, with other functionals' single points, 6 runs (2 to 5 atoms): 29 to 1,851 s each on 8 vCPUs (AMD EPYC).", "relaxations with the treatment undone, on the learned potential PET-MAD-S (1.6): 375 s on 16 vCPUs (AMD EPYC).", "HSE06 single points in our DFT code, from r²SCAN+rVV10's states, 2 runs (142 to 147 atoms): 38 to 62 s each on one H200.", "basin hopping on the learned potentials PET-MAD-XS and PET-MAD-S (1.6), 2 runs (142 atoms): 1,435 to 1,700 s each on 16 vCPUs (AMD EPYC).", "r²SCAN+rVV10 relaxations of a coverage's candidates in our DFT code, with other functionals' single points (142 atoms): 1,440 s on 16 vCPUs (AMD EPYC).", "relaxations with a learned potential, and not DFT (142 atoms): 1 s on one shared H100.", "r²SCAN+rVV10 relaxations of the surfaces that products leave behind, in our DFT code, with other functionals' single points (137 atoms): 593 s on 16 vCPUs (AMD EPYC)."]}